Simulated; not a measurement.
{"series": "Knocking Hf, kicked with any ligands of its own, off aminated monoclinic HfO₂(001), with 3.8 bridging NH₂ and 3.8 bridging OH per nm², along the normal, after a modification (NH₂ replaced by Cl)", "what_changes": "the coverage, and with it the site", "about": "These values are gathered from the members' own records, and the series may have further members that aren't given here. A pair of members is compared in the methods that have both. The methods disagree on it if two put it in opposite orders, each by more than any stated margin, and it's otherwise too close to tell if one is within that margin. Signs are counted likewise. A percentage is null where the mean size is within the margin. Agreement between methods doesn't show that they're right.", "quantities": [{"quantity": "the least kick that takes it off, in eV", "methods_and_checks": ["Molecular dynamics in r²SCAN in VASP, on few k-points, with each threshold found to within 3%. Where surfaces are compared, each has one site, chosen for its few bonds to the host, and beside a foreign atom if any is. It needn't be the easiest site. A group's atoms all get the same velocity, and the threshold for a recoil of just one of them could be quite different. A sample was searched again in other functionals. Three thresholds in r²SCAN were checked against electron-beam damage. A threshold's largest part is the energy to free an atom, which was checked by 24 elements' cohesive energies, without zero-point or spin–orbit terms. In r²SCAN those are a mean of 0.36 eV (6%) off, and the differences between elements 0.51 eV (25%), of which 94% have the right sign. The three thresholds meet the marks that were set beforehand, and those differences miss theirs, of 20%. Neither check has a surface of this sort, so it's unchecked."], "members": [{"member": "none: Hf from atom 100, with 6 bonds to N and O", "note": "HfO(NH₂)(OH) leaves. Its own record lists doubts.", "r²SCAN": 12.0}, {"member": "1 in the cell, or 0.9 per nm²: HfCl from atom 101, with 5 bonds to O", "note": "HfClO₂ leaves. Its own record lists doubts.", "r²SCAN": 16.9}]}, {"quantity": "the frozen removal energy, in eV", "methods_and_checks": ["In VASP, on few k-points. The energy to take the kicked atoms far away with every atom frozen, theirs and the slab's, as single points on the r²SCAN structure. The slab and the free atoms are each neutral, and each the lowest that a few starting spins led to. The other methods start from r²SCAN's electronic states, and only rVV10 has long-range dispersion. Nothing relaxes, so it's more than a desorption energy. It can't be measured."], "members": [{"member": "none: Hf from atom 100, with 6 bonds to N and O", "note": "Its own record lists doubts.", "r²SCAN": 23.49, "r²SCAN+rVV10": 23.82, "PBEsol": 23.75, "RPBE": 21.19, "HSE06": 23.66}, {"member": "1 in the cell, or 0.9 per nm²: HfCl from atom 101, with 5 bonds to O", "note": "Its own record lists doubts.", "r²SCAN": 20.19, "r²SCAN+rVV10": 20.63, "PBEsol": 20.25, "RPBE": 17.97, "HSE06": 20.08}], "agreement": {"margin": 0.1, "all methods": {"on_each_member's_sign": {"agree": 2, "disagree": 0}, "on_each_pair's_order": {"agree": 1, "disagree": 0}}, "r²SCAN+rVV10 against r²SCAN": {"on_each_member's_sign": {"agree": 2, "disagree": 0}, "on_each_pair's_order": {"agree": 1, "disagree": 0}, "mean_difference": 0.385, "mean_absolute_difference_as_percent_of_the_mean_size": 1.8, "mean_absolute_difference_in_changes_between_members_as_percent_of_their_mean_size": 3.3}, "PBEsol against r²SCAN": {"on_each_member's_sign": {"agree": 2, "disagree": 0}, "on_each_pair's_order": {"agree": 1, "disagree": 0}, "mean_difference": 0.16, "mean_absolute_difference_as_percent_of_the_mean_size": 0.7, "mean_absolute_difference_in_changes_between_members_as_percent_of_their_mean_size": 6.1}, "RPBE against r²SCAN": {"on_each_member's_sign": {"agree": 2, "disagree": 0}, "on_each_pair's_order": {"agree": 1, "disagree": 0}, "mean_difference": -2.26, "mean_absolute_difference_as_percent_of_the_mean_size": 10.3, "mean_absolute_difference_in_changes_between_members_as_percent_of_their_mean_size": 2.4}, "HSE06 against r²SCAN": {"on_each_member's_sign": {"agree": 2, "disagree": 0}, "on_each_pair's_order": {"agree": 1, "disagree": 0}, "mean_difference": 0.03, "mean_absolute_difference_as_percent_of_the_mean_size": 0.6, "mean_absolute_difference_in_changes_between_members_as_percent_of_their_mean_size": 8.5}}}]}